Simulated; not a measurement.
{"formula": "Zn3WN4", "space_group": "Pmn2_1", "property": "Raman spectrum", "method": {"name": "harmonic modes at Γ, from force constants, Born charges and Raman tensors by perturbation theory in r²SCAN, with Placzek's formula for a powder's areas at 532 nm and 300 K, off resonance", "program": "The DFT code, with our own scripts for the modes, their symmetries and their areas", "known_error": "In our tests on 40 insulators, half of 110 measured Raman lines were met within 1.4%, and nine in ten within 7%; the line of largest area was the one that is measured strongest in 8 of 10 crystals (whose spectra we took from memory), and no efficiency was set against a measured one."}, "notes": ["Strongest means of largest area. Widths aren't calculated, and a narrow line may stand taller.", "Only a few kinds of bond are examined in naming a mode's motion, so it may also stretch others.", "Polar modes are given at their transverse frequencies, with only the Raman area that is scattered within about 15 cm⁻¹ of those. Their longitudinal and oblique waves scatter at other frequencies, and are left out of the lines, the total and the shares.", "The values leave out spin–orbit coupling.", "The remaining notes are on the crystal's structure and ground state.", "The gap in r²SCAN is typically 20 to 30% too narrow, by our tests."], "values": {"lines_allowed_by_symmetry": 45, "strongest_line_cm-1": 889, "strongest_line_percent_of_area": 72, "strongest_line_efficiency_1e-9_per_cm_per_sr": 1400, "total_efficiency_1e-9_per_cm_per_sr": 1900, "lines": [{"frequency_cm-1": 103, "symmetry": "A2", "area_percent_of_strongest": "<1", "kinetic_energy_and_motion": "W 48%, Zn 42%"}, {"frequency_cm-1": 109, "symmetry": "A1", "area_percent_of_strongest": "<1", "kinetic_energy_and_motion": "Zn 59%, W 32%"}, {"frequency_cm-1": 109, "symmetry": "A2", "area_percent_of_strongest": "<1", "kinetic_energy_and_motion": "Zn 91%"}, {"frequency_cm-1": 127, "symmetry": "B2", "area_percent_of_strongest": "<1", "kinetic_energy_and_motion": "W 69%, Zn 23%"}, {"frequency_cm-1": 132, "symmetry": "A1", "area_percent_of_strongest": "<1", "kinetic_energy_and_motion": "Zn 61%, W 33%"}, {"frequency_cm-1": 135, "symmetry": "A2", "area_percent_of_strongest": "<1", "kinetic_energy_and_motion": "Zn 93%"}, {"frequency_cm-1": 137, "symmetry": "B2", "area_percent_of_strongest": 1, "kinetic_energy_and_motion": "Zn 92%"}, {"frequency_cm-1": 142, "symmetry": "B1", "area_percent_of_strongest": "<1", "kinetic_energy_and_motion": "Zn 93%"}, {"frequency_cm-1": 150, "symmetry": "B1", "area_percent_of_strongest": "<1", "kinetic_energy_and_motion": "Zn 78%, W 18%"}, {"frequency_cm-1": 167, "symmetry": "B2", "area_percent_of_strongest": "<1", "kinetic_energy_and_motion": "Zn 78%, W 20%"}, {"frequency_cm-1": 170, "symmetry": "A1", "area_percent_of_strongest": "<1", "kinetic_energy_and_motion": "Zn 90%"}, {"frequency_cm-1": 171, "symmetry": "B1", "area_percent_of_strongest": "<1", "kinetic_energy_and_motion": "Zn 89%"}, {"frequency_cm-1": 173, "symmetry": "A2", "area_percent_of_strongest": "<1", "kinetic_energy_and_motion": "Zn 94%"}, {"frequency_cm-1": 176, "symmetry": "A1", "area_percent_of_strongest": 1, "kinetic_energy_and_motion": "Zn 67%, W 30%"}, {"frequency_cm-1": 198, "symmetry": "B2", "area_percent_of_strongest": "<1", "kinetic_energy_and_motion": "Zn 84%"}, {"frequency_cm-1": 203, "symmetry": "A1", "area_percent_of_strongest": "<1", "kinetic_energy_and_motion": "Zn 85%"}, {"frequency_cm-1": 204, "symmetry": "A2", "area_percent_of_strongest": 1, "kinetic_energy_and_motion": "Zn 55%, W 38%"}, {"frequency_cm-1": 217, "symmetry": "B2", "area_percent_of_strongest": "<1", "kinetic_energy_and_motion": "Zn 80%, W 17%"}, {"frequency_cm-1": 219, "symmetry": "B1", "area_percent_of_strongest": "<1", "kinetic_energy_and_motion": "Zn 77%, W 21%"}, {"frequency_cm-1": 225, "symmetry": "A1", "area_percent_of_strongest": 1, "kinetic_energy_and_motion": "Zn 76%, W 21%"}, {"frequency_cm-1": 231, "symmetry": "B2", "area_percent_of_strongest": "<1", "kinetic_energy_and_motion": "Zn 83%, W 15%"}, {"frequency_cm-1": 408, "symmetry": "A2", "area_percent_of_strongest": "<1", "kinetic_energy_and_motion": "N 91%"}, {"frequency_cm-1": 417, "symmetry": "A1", "area_percent_of_strongest": 2, "kinetic_energy_and_motion": "N 93%"}, {"frequency_cm-1": 436, "symmetry": "B2", "area_percent_of_strongest": "<1", "kinetic_energy_and_motion": "N 95%"}, {"frequency_cm-1": 439, "symmetry": "A2", "area_percent_of_strongest": "<1", "kinetic_energy_and_motion": "N 93%"}, {"frequency_cm-1": 444, "symmetry": "B1", "area_percent_of_strongest": "<1", "kinetic_energy_and_motion": "N 91%"}, {"frequency_cm-1": 447, "symmetry": "A1", "area_percent_of_strongest": "<1", "kinetic_energy_and_motion": "N 90%"}, {"frequency_cm-1": 450, "symmetry": "B2", "area_percent_of_strongest": 1, "kinetic_energy_and_motion": "N 91%"}, {"frequency_cm-1": 452, "symmetry": "B1", "area_percent_of_strongest": "<1", "kinetic_energy_and_motion": "N 93%"}, {"frequency_cm-1": 485, "symmetry": "B1", "area_percent_of_strongest": "<1", "kinetic_energy_and_motion": "N 100%"}, {"frequency_cm-1": 488, "symmetry": "A2", "area_percent_of_strongest": 6, "kinetic_energy_and_motion": "N 95%"}, {"frequency_cm-1": 503, "symmetry": "A1", "area_percent_of_strongest": 2, "kinetic_energy_and_motion": "N 97%"}, {"frequency_cm-1": 515, "symmetry": "B2", "area_percent_of_strongest": 2, "kinetic_energy_and_motion": "N 96%"}, {"frequency_cm-1": 523, "symmetry": "A2", "area_percent_of_strongest": "<1", "kinetic_energy_and_motion": "N 96%"}, {"frequency_cm-1": 526, "symmetry": "A1", "area_percent_of_strongest": "<1", "kinetic_energy_and_motion": "N 99%"}, {"frequency_cm-1": 529, "symmetry": "B2", "area_percent_of_strongest": 2, "kinetic_energy_and_motion": "N 97%"}, {"frequency_cm-1": 532, "symmetry": "B1", "area_percent_of_strongest": 10, "kinetic_energy_and_motion": "N 96%"}, {"frequency_cm-1": 694, "symmetry": "B1", "area_percent_of_strongest": "<1", "kinetic_energy_and_motion": "N 91%; stretches W–N"}, {"frequency_cm-1": 716, "symmetry": "A1", "area_percent_of_strongest": "<1", "kinetic_energy_and_motion": "N 91%; stretches W–N"}, {"frequency_cm-1": 729, "symmetry": "A1", "area_percent_of_strongest": "<1", "kinetic_energy_and_motion": "N 92%; stretches W–N"}, {"frequency_cm-1": 744, "symmetry": "A2", "area_percent_of_strongest": "<1", "kinetic_energy_and_motion": "N 91%; stretches W–N"}, {"frequency_cm-1": 756, "symmetry": "B2", "area_percent_of_strongest": "<1", "kinetic_energy_and_motion": "N 92%; stretches W–N"}, {"frequency_cm-1": 766, "symmetry": "B2", "area_percent_of_strongest": "<1", "kinetic_energy_and_motion": "N 92%; stretches W–N"}, {"frequency_cm-1": 886, "symmetry": "B2", "area_percent_of_strongest": "<1", "kinetic_energy_and_motion": "N 100%; stretches W–N"}, {"frequency_cm-1": 889, "symmetry": "A1", "area_percent_of_strongest": 100, "kinetic_energy_and_motion": "N 100%; stretches W–N"}], "optical_modes_by_where_symmetry_allows_them": {"Raman": "10A2", "Raman and infrared": "13A1 + 9B1 + 13B2"}, "mean_electronic_permittivity": 6.33}, "structure": {"cell": {"a": 6.514, "b": 5.634, "c": 5.309}, "sites": [["Zn", "2a", 0, 0.1676, 0], ["Zn", "4b", 0.2487, 0.3324, 0.4993], ["W", "2a", 0, 0.83, 0.5], ["N", "2a", 0, 0.1433, 0.6163], ["N", "2a", 0, 0.8292, 0.1498], ["N", "4b", 0.2366, 0.6735, 0.6159]], "relaxed_in": "r²SCAN", "starting_structure": "a calculated one from the Materials Project"}, "ground_state": {"method": "r²SCAN", "program": "dft", "energy_above_hull_meV_per_atom": 0, "magnetic_order": "none"}, "notes_on_the_results": {"notes": ["In the vibration at 889 cm⁻¹, with the largest move of an atom taken as 0.1 Å, the first-order changes of length include +0.10 Å for W–N (1.86 to 1.88 Å long) and −0.04 to −0.03 Å for Zn–N (2.02 to 2.07 Å long).", "For the three strongest lines, the sites with at least 15% of the kinetic energy are: N3 (49%), N2 (26%) and N1 (25%) in the A1 line at 889 cm⁻¹; N3 (39%), N2 (31%) and N1 (26%) in the B1 line at 532 cm⁻¹; N3 (52%) and N2 (43%) in the A2 line at 488 cm⁻¹. An element's sites are numbered in the structure's order.", "A separate calculation of its harmonic spectrum, by frozen waves, found no imaginary mode at its own wavevectors."]}, "run_times": {"this_property": ["r²SCAN DFPT Γ-point phonons, permittivity and Born charges with their ground state (16 atoms, 48 k-points, further k-points of its own for the field's response): 45 s on 16 vCPUs (AMD EPYC).", "r²SCAN DFPT Raman tensors and χ⁽²⁾ with their ground state (16 atoms, 3×3×3 k-mesh, 4×4×4 k-mesh for the density and further k-points of its own for the field's response): 2.5 min on 16 vCPUs (AMD EPYC).", "Together these used 51 vCPU-minutes."]}}